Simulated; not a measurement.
{"formula": "ScMgRh2", "space_group": "Fm-3m", "property": "relaxed structure and formation energy", "method": {"name": "r²SCAN", "program": "our DFT code", "known_error": "On alloys and other crystals with few anions or none in our tests, it missed measured formation enthalpies by 0.05 eV per atom and volumes by 1.5% on average. Its competing phases and elements may have used any of our builds. Put on one zero, their energies agreed within 0.13 meV per atom in nine of ten, but about one magnetic run in fifty ended in another state."}, "notes": ["A learned potential took the relaxation's first steps, and DFT finished it. No distortion of lower symmetry was looked for, except any that an order of spins or orbitals brings, so the crystal may be unstable against one.", "The hull is built from a list of measured and predicted phases of these elements, in the same method. Most of those were relaxed by a learned potential and then loosely by DFT, which in a few left the potential's cell as it was.", "In our tests the cohesive energies of 22 transition metals missed by 0.4 eV per atom on average, and a compound carries its elements' errors in proportion.", "The states at the Fermi level are averaged over about 0.1 eV.", "The formation energy is relative to hcp Sc (ferromagnetic in r²SCAN, unlike the real metal; the moments lower that metal by about 40 meV per Sc atom), hcp Mg and fcc Rh.", "Our list of phases has no other structure of this formula, so none was compared.", "The relaxed crystal is itself among the listed phases, one from the Materials Project."], "values": {"formation_energy_eV_per_atom": -0.838, "energy_above_hull_meV_per_atom": 0, "cohesive_energy_eV_per_atom": 4.99, "band_gap_eV": 0.0, "states_at_fermi_level_per_eV_per_atom": 0.41, "unenhanced_sommerfeld_coefficient_mJ_per_K2_per_mol_of_atoms": 0.97, "density_g_per_cm3": 7.32, "volume_Å3_per_atom": 15.6, "magnetic_order": "none", "dimensions_of_bonding": 3, "is_polar": false, "nearest_neighbours_Å": {"Mg–Rh": 2.73, "Sc–Rh": 2.73}, "neighbours": {"Sc": "8 Rh at 2.73 Å and 6 Mg at 3.15 Å", "Mg": "8 Rh at 2.73 Å and 6 Sc at 3.15 Å", "Rh": "4 Mg at 2.73 Å, 4 Sc at 2.73 Å and 6 Rh at 3.15 Å"}, "lowest_mixture_of_other_formulas": [{"formula": "ScMg2Rh3", "space_group": "P-3m1", "share_of_atoms": 0.5, "formation_energy_eV_per_atom": -0.731, "structure_is_from": "Alexandria"}, {"formula": "Sc2MgRh3", "space_group": "P-3m1", "share_of_atoms": 0.5, "formation_energy_eV_per_atom": -0.94, "structure_is_by_analogy": true}], "energy_above_that_mixture_meV_per_atom": -3}, "structure": {"cell": {"a": 6.296}, "sites": [["Sc", "4a", 0, 0, 0], ["Mg", "4b", 0.5, 0.5, 0.5], ["Rh", "8c", 0.25, 0.25, 0.25]], "relaxed_in": "r²SCAN", "before_relaxation": {"source": "a calculated one from the Open Quantum Materials Database", "space_group": "Fm-3m", "cell": {"a": 6.325}, "sites": [["Sc", "4a", 0, 0, 0], ["Mg", "4b", 0.5, 0.5, 0.5], ["Rh", "8c", 0.25, 0.25, 0.25]]}}, "repeats": [{"of": "relaxation and ground state", "report": ["VASP relaxed ScMgRh₂ again in r²SCAN, from our DFT code's structure but with its own starting spins, with VASP's own PAW files and energies of the elements. Our DFT code's values are in brackets.", "It has space group Fm-3m, with a = 6.295 Å (6.296 Å).", "Formation energy: −0.844 eV per atom (−0.838).", "Volume: 15.59 Å³ per atom (15.60).", "Gap: 0.00 eV (0.00)."], "run_times": {"this_calculation": ["The learned potential PET-OMat, finite-difference Hessian to precondition DFT's relaxation, 2 runs (4 atoms): 8 to 9 s each on 4 vCPUs (AMD EPYC)."]}}], "notes_on_the_results": {"notes": ["No lower state came from starting with parallel spins."]}, "run_times": {"relaxation_and_ground_state": ["The learned potential PET-MAD, first guess at the structure, which DFT may not use (4 atoms): 14 s on 4 vCPUs (AMD EPYC).", "Our DFT code, r²SCAN single point, 4 runs (4 atoms): from 3 s (8×8×8 k-mesh, spin-polarised, light settings) to 6 s (5×5×5 k-mesh, spin-polarised) on 4 vCPUs (AMD EPYC), summing to 17 s.", "Our DFT code, r²SCAN relaxation, 2 runs (4 atoms): 4 s (9×9×9 k-mesh, 5 steps) and 13 s (15×15×15 k-mesh, 4 steps) on 4 vCPUs.", "Our DFT code, r²SCAN single point with band energies (4 atoms, 9×9×9 k-mesh, bands at 132 k-points): 3 s on 4 vCPUs (AMD EPYC).", "Together these used 3.4 vCPU-minutes."]}}